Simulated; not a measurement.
{"series": "Capture at the (-1/-2) level of Cu on a group-IV site, in several hosts", "what_changes": "the host", "about": "These values are gathered from the members' own records, and the series may have further members that aren't given here. A pair of members is compared in the methods that have both. The methods disagree on it if two put it in opposite orders, each by more than any stated margin, and it's otherwise too close to tell if one is within that margin. Signs are counted likewise. A percentage is null where the mean size is within the margin. Agreement between methods doesn't show that they're right.", "quantities": [{"quantity": "the level above the valence band, in eV", "methods_and_checks": ["DFT, in supercells of 120 to 224 sites, with the screened hybrid HSE06, r²SCAN with 1/ε∞ of exact exchange (DD-r²SCAN), the middle-range hybrid HISS and plain r²SCAN. Each has its own band edges and its own curves, along the line between the two charges' minima. A small v is a vacancy. HSE06's levels passed their lab check, missing 55 measured ones, mostly in Si, Ge and GaN, by 0.13 eV on average (10% of the gap), while HISS's and r²SCAN's failed it. HSE06's differences within a host missed by 0.14 eV, nearly their own mean size, its only three in oxides were about 0.4 eV too shallow, and no gate oxide or silicon nitride was checked."], "members": [{"member": "Cu_Ge in germanium", "note": "Its own record has further notes.", "HSE06": 0.36, "DD-r²SCAN": 0.36, "HISS": 0.47}, {"member": "Cu_Si in SiGe, ordered as zinc blende (the real alloy is random)", "note": "Its own record has further notes.", "HSE06": 0.7, "DD-r²SCAN": 0.68, "HISS": 0.82, "r²SCAN": 0.56}, {"member": "Cu_Si in silicon", "note": "Its own record has further notes.", "HSE06": 0.96, "DD-r²SCAN": 0.93, "HISS": 1.1, "r²SCAN": 0.75}, {"member": "Cu_Si in 3C-SiC", "note": "Its own record has further notes.", "HSE06": 1.93, "DD-r²SCAN": 2.13, "HISS": 2.18, "r²SCAN": 1.68}, {"member": "Cu_Si in 4H-SiC", "note": "It lies on the hexagonal site of Si.", "HSE06": 1.86, "DD-r²SCAN": 2.05, "HISS": 2.08, "r²SCAN": 1.64}, {"member": "Cu_C in diamond", "note": "Its own record has further notes.", "HSE06": 4.0, "DD-r²SCAN": 4.16, "HISS": 4.36, "r²SCAN": 3.56}]}, {"quantity": "the mean of the two charges' relaxation energies, in eV", "methods_and_checks": ["DFT, in supercells of 120 to 224 sites, with the screened hybrid HSE06, r²SCAN with 1/ε∞ of exact exchange (DD-r²SCAN), the middle-range hybrid HISS and plain r²SCAN. Each has its own band edges and its own curves, along the line between the two charges' minima. A small v is a vacancy. These missed their lab check: 20 in HSE06, mostly in GaN, were too large by 0.17 eV on average (53% of their mean), as an offset and not a factor, though changes within a host were good to 28%."], "members": [{"member": "Cu_Ge in germanium", "note": "Its own record has further notes."}, {"member": "Cu_Si in SiGe, ordered as zinc blende (the real alloy is random)", "note": "Its own record has further notes.", "HSE06": 0.08, "DD-r²SCAN": 0.07}, {"member": "Cu_Si in silicon", "note": "Its own record has further notes.", "HISS": 0.18, "r²SCAN": 0.08}, {"member": "Cu_Si in 3C-SiC", "note": "Its own record has further notes.", "r²SCAN": 0.24}, {"member": "Cu_Si in 4H-SiC", "note": "It lies on the hexagonal site of Si.", "HSE06": 0.28, "DD-r²SCAN": 0.28, "r²SCAN": 0.25}, {"member": "Cu_C in diamond", "note": "Its own record has further notes.", "HSE06": 0.15, "DD-r²SCAN": 0.16, "HISS": 0.16, "r²SCAN": 0.14}]}, {"quantity": "the classical barrier to capturing an electron, in eV, where the level is in the gap and the curves give one under 2.5", "methods_and_checks": ["DFT, in supercells of 120 to 224 sites, with the screened hybrid HSE06, r²SCAN with 1/ε∞ of exact exchange (DD-r²SCAN), the middle-range hybrid HISS and plain r²SCAN. Each has its own band edges and its own curves, along the line between the two charges' minima. A small v is a vacancy. These missed their lab check: half of 16 in HSE06 were 0.12 to 2.3 eV where the measured activation energy is under 0.09, so a high one doesn't show that the real capture is slow."], "members": [{"member": "Cu_Ge in germanium", "note": "Its own record has further notes. HSE06's, DD-r²SCAN's, HISS's and r²SCAN's rest on an extended curve.", "r²SCAN": 0.08}, {"member": "Cu_Si in SiGe, ordered as zinc blende (the real alloy is random)", "note": "Its own record has further notes."}, {"member": "Cu_Si in silicon", "note": "Its own record has further notes.", "HSE06": 0.01, "r²SCAN": 0.01}, {"member": "Cu_Si in 3C-SiC", "note": "Its own record has further notes. HSE06's, DD-r²SCAN's and HISS's rest on an extended curve.", "HSE06": 0.0, "HISS": 0.06}, {"member": "Cu_Si in 4H-SiC", "note": "It lies on the hexagonal site of Si. HSE06's, DD-r²SCAN's, HISS's and r²SCAN's rest on an extended curve."}, {"member": "Cu_C in diamond", "note": "Its own record has further notes. HSE06's and r²SCAN's rest on an extended curve."}]}, {"quantity": "the classical barrier to capturing a hole, in eV, where the level is in the gap and the curves give one under 2.5", "methods_and_checks": ["DFT, in supercells of 120 to 224 sites, with the screened hybrid HSE06, r²SCAN with 1/ε∞ of exact exchange (DD-r²SCAN), the middle-range hybrid HISS and plain r²SCAN. Each has its own band edges and its own curves, along the line between the two charges' minima. A small v is a vacancy. These missed their lab check: half of 16 in HSE06 were 0.12 to 2.3 eV where the measured activation energy is under 0.09, so a high one doesn't show that the real capture is slow."], "members": [{"member": "Cu_Ge in germanium", "note": "Its own record has further notes. HSE06's and DD-r²SCAN's rest on an extended curve."}, {"member": "Cu_Si in SiGe, ordered as zinc blende (the real alloy is random)", "note": "Its own record has further notes. HSE06's is not found, as too few points count."}, {"member": "Cu_Si in silicon", "note": "Its own record has further notes. HSE06's is not found, as too few points count."}, {"member": "Cu_Si in 3C-SiC", "note": "Its own record has further notes. HSE06's is over 2.5. r²SCAN's rests on an extended curve."}, {"member": "Cu_Si in 4H-SiC", "note": "It lies on the hexagonal site of Si. HSE06's and r²SCAN's rest on an extended curve."}, {"member": "Cu_C in diamond", "note": "Its own record has further notes. HSE06's is over 2.5."}]}]}